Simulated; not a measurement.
{"formula": "SrMn4Cm3O12", "space_group": "Pm", "property": "band gap", "method": {"name": "HSE06, without phonons or spin–orbit coupling", "program": "dft"}, "notes": ["HSE06 exaggerates a metal's splitting of the spins, and can make a half-metal of one that really has no such gap, or no moments.", "The calculation keeps the crystal's symmetry, so it could miss a gap that needs orbitals or charges to order, or atoms to pair.", "The remaining notes are on the crystal's structure and ground state.", "Nearly all the compounds of Cm from which the hull is built are copies of like elements' compounds, so a missing competing phase is likelier than usual.", "r²SCAN+U can choose the wrong magnetic order, or give one to a crystal that really has none."], "caution": "Some of these results are doubtful; see the notes after them.", "structure": {"cell": {"a": 5.436, "b": 7.706, "c": 5.531, "beta": 89.98}, "sites": [["Sr", "1a", 0.0011, 0, 0.008], ["Mn", "2c", 0.0066, 0.2496, 0.5431], ["Mn", "2c", 0.5095, 0.2499, 0.0398], ["Cm", "1a", 0.5202, 0, 0.4934], ["Cm", "1b", 0.0185, 0.5, 0.0901], ["Cm", "1b", 0.4999, 0.5, 0.5867], ["O", "1a", 0.0895, 0, 0.5472], ["O", "1a", 0.4502, 0, 0.0643], ["O", "1b", 0.5895, 0.5, 0.0185], ["O", "1b", 0.9309, 0.5, 0.5267], ["O", "2c", 0.2234, 0.2972, 0.8267], ["O", "2c", 0.2898, 0.2953, 0.3263], ["O", "2c", 0.7133, 0.2135, 0.7447], ["O", "2c", 0.7865, 0.2194, 0.2617]], "relaxed_in": "r²SCAN+U (U = 1.7 eV on Mn)", "starting_structure": "a guess, made by putting other elements into another crystal's structure, with its cell estimated from like compounds, by learned potentials and a fit to DFT's volumes"}, "values": {"band_gap_eV": 0.0, "gap_of_one_spin_eV": 4.49, "sizes_of_the_largest_moments_within_atomic_spheres_μB": {"Cm": 6.46, "Mn": 3.34}}, "ground_state": {"method": "r²SCAN+U", "program": "dft", "energy_above_hull_meV_per_atom": 3, "band_gap_eV": 0.0, "band_gap_with_spin_orbit_eV": 0.0, "magnetic_order": "ferrimagnetic", "kind_of_order_is_decided_in_this_method": false}, "notes_on_the_results": {"notes": ["It is a half-metal in HSE06: the majority spin has a gap of 4.49 eV, with the Fermi level about 2.1 eV above the gap's lower edge.", "In r²SCAN+U it is a half-metal too.", "The remaining notes are on the crystal's structure and ground state.", "The magnetic order is undecided, since the lowest states are too close to rank with confidence.", "The crystal comes out as a metal with its U, which suits insulators: a U favours moments, and an order of charges or orbitals that would open a gap can be missed."], "on_the_method": {"known_error": "In our tests HSE06 and r²SCAN disagreed on which magnets are half-metals, as on Co₂MnSi and Co₂FeSi, and we have no test of one spin's gap against measurement."}}, "run_times": {"this_property": ["HSE06 single point with band energies, 4 runs (20 atoms, 64 k-points, bands at 6 k-points, spin-polarised): 10 to 19 min each on 16 vCPUs (Intel Xeon), summing to 60 min.", "PBEsol+U single point, 7 runs (20 atoms, 12 k-points, spin-polarised): 33 to 50 s each on 4 vCPUs (Intel Xeon), summing to 4.8 min.", "PBEsol+U search for the lowest filling of the orbitals (20 atoms, 12 k-points, spin-polarised, light settings): 34 s on 4 vCPUs (Intel Xeon).", "Together these used 16 vCPU-hours."]}}